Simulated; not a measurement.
{"formula": "Y12Mn5C15", "space_group": "P-62m", "property": "orbital make-up of the electronic states", "method": {"name": "r²SCAN, with Löwdin's projections of the states", "program": "our DFT code", "known_error": "In our tests on 61 crystals, our DFT code and VASP agreed within 0.05 eV on a centre and 1 point on a share nine times in ten, but another choice of orbitals often changes a share by 10 to 60% of itself, and typically moves a centre by 0.1 eV, or by 0.3 for an early metal's d and 0.7 for a metal's p."}, "notes": ["Our DFT code projects the states on free atoms' orbitals, made orthogonal by Löwdin's method, and our own script averages over energy, so counts and shares are approximate.", "A shell's centre is the mean energy of the middle 80% of its filled states, over all its element's atoms, and its marks are the means around their 10% and 90% points. Its count includes its share of the bonds, so a formally empty shell has one too.", "Energies are from the Fermi level, and states are counted down to −12 eV, or −17 for Y 4d and C 2p. A shell may have gaps between its marks, so its centre is a mean and needn't be a level. Weight in a distant band can pull a mark far out, and the centre too.", "Densities of states are of both spins, and are converged to about 5%, except beside narrow peaks and in dips. Those at the Fermi level are averaged over about 0.1 eV, so beside a steep edge they take in its tail.", "The rest of the states lies in shells that aren't named, such as most elements' outer s, or in no orbital, as between the atoms. Most metals' empty p shells aren't projected on, so their neighbours' counts and shares take in part of that weight.", "The d shell of Y is wide enough to take in part of the neighbours' states, so its weight in the filled states and at the Fermi level can be too high.", "The remaining notes are on the crystal's structure and ground state.", "r²SCAN can give a metal moments that are too large, or that the real one lacks, and can choose the wrong order."], "values": {"filled_shells": {"Y 4d": {"electrons_per_atom": 1.9, "centre_eV": -3.13, "lower_mark_eV": null, "upper_mark_eV": -0.6}, "Mn 3d": {"electrons_per_atom": 5.7, "centre_eV": -2.65, "lower_mark_eV": -5.4, "upper_mark_eV": -0.8}, "C 2p": {"electrons_per_atom": 3.3, "centre_eV": -3.56, "lower_mark_eV": -6.3, "upper_mark_eV": -1.5}}, "states_at_the_fermi_level_per_eV_per_atom": 0.32, "mean_states_per_eV_per_atom_in_ranges_from_the_fermi_level": {"−1.5 to 0 eV": 0.37, "−0.3 to 0 eV": 0.29, "0 to 0.3 eV": 0.37, "0 to 1.5 eV": 0.42}, "shares_at_the_fermi_level_percent": {"Y 4d": 45, "Mn 3d": 27, "C 2p": 19, "the rest": 9}, "states_at_the_fermi_level_per_eV_per_atom_of_its_element": {"Y 4d": 0.39, "Mn 3d": 0.57, "C 2p": 0.13}}, "structure": {"cell": {"a": 10.496, "c": 5.066}, "sites": [["Y", "3f", 0.2071, 0, 0], ["Y", "3f", 0.5714, 0, 0], ["Y", "6k", 0.1854, 0.455, 0.5], ["Mn", "2c", "1/3", "2/3", 0], ["Mn", "3g", 0.8462, 0, 0.5], ["C", "3g", 0.205, 0, 0.5], ["C", "3g", 0.5453, 0, 0.5], ["C", "3g", 0.6731, 0, 0.5], ["C", "6j", 0.1976, 0.4784, 0]], "relaxed_in": "r²SCAN", "starting_structure": "a calculated one from the Materials Project"}, "ground_state": {"method": "r²SCAN", "program": "our DFT code", "energy_above_hull_meV_per_atom": 0, "magnetic_order": "ferrimagnetic"}, "notes_on_the_results": {"notes": ["Part of Y 4d lies far down, among the s bands, which pull its lower mark down to −9.2 eV, so that isn't given as a value.", "Within 1.5 eV of the Fermi level the density of states, per eV and atom and averaged over about 0.1 eV, is highest (0.64) at −1.10 eV. It stays above half of that from −1.33 to −0.88 eV. Within 1.5 eV of the Fermi level it is lowest (0.26) at −0.70 eV."]}, "run_times": {"this_property": ["Our DFT code, r²SCAN single point with density of states (32 atoms, 112 k-points, 832-point k-mesh for the density of states, spin-polarised): 4.8 min on 16 vCPUs (AMD EPYC)."]}}